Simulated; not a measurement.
{"formula": "Pd2CuAu", "space_group": "P4/mmm", "property": "orbital make-up of the electronic states", "method": {"name": "r²SCAN, with Löwdin's projections of the states", "program": "our DFT code", "known_error": "In our tests on 61 crystals, our DFT code and VASP agreed within 0.05 eV on a centre and 1 point on a share nine times in ten, but another choice of orbitals often changes a share by 10 to 60% of itself, and typically moves a centre by 0.1 eV, or by 0.3 for an early metal's d and 0.7 for a metal's p."}, "notes": ["Our DFT code projects the states on free atoms' orbitals, made orthogonal by Löwdin's method, and our own script averages over energy, so counts and shares are approximate.", "A shell's centre is the mean energy of the middle 80% of its filled states, over all its element's atoms, and its marks are the means around their 10% and 90% points. Its count includes its share of the bonds, so a formally empty shell has one too.", "Energies are from the Fermi level, and states are counted down to −12 eV. A shell may have gaps between its marks, so its centre is a mean and needn't be a level. Weight in a distant band can pull a mark far out, and the centre too.", "Densities of states are of both spins, and are converged to about 5%, except beside narrow peaks and in dips. Those at the Fermi level are averaged over about 0.1 eV, so beside a steep edge they take in its tail.", "The rest of the states lies in shells that aren't named, such as most elements' outer s, or in no orbital, as between the atoms. Most metals' empty p shells aren't projected on, so their neighbours' counts and shares take in part of that weight.", "These states are calculated without spin–orbit coupling, which would split Au 5d."], "caution": "The crystal's structure or ground state is in some doubt; see the notes after the results.", "structure": {"cell": {"a": 3.876, "c": 3.938}, "sites": [["Pd", "2e", 0, 0.5, 0.5], ["Cu", "1a", 0, 0, 0], ["Au", "1c", 0.5, 0.5, 0]], "relaxed_in": "r²SCAN", "starting_structure": "a calculated one from the Alexandria database"}, "values": {"filled_shells": {"Pd 4d": {"electrons_per_atom": 9.4, "centre_eV": -2.32, "lower_mark_eV": -4.9, "upper_mark_eV": -0.6}, "Cu 3d": {"electrons_per_atom": 9.8, "centre_eV": -2.05, "lower_mark_eV": -3.6, "upper_mark_eV": -0.9}, "Au 5d": {"electrons_per_atom": 9.7, "centre_eV": -4.26, "lower_mark_eV": -5.5, "upper_mark_eV": -1.4}}, "states_at_the_fermi_level_per_eV_per_atom": 0.57, "mean_states_per_eV_per_atom_in_ranges_from_the_fermi_level": {"−1.5 to 0 eV": 1.8, "−0.3 to 0 eV": 0.94, "0 to 0.3 eV": 0.4, "0 to 1.5 eV": 0.3}, "shares_at_the_fermi_level_percent": {"Pd 4d": 60, "Au 5d": 10, "Cu 3d": 8, "the rest": 21}, "states_at_the_fermi_level_per_eV_per_atom_of_its_element": {"Pd 4d": 0.69, "Cu 3d": 0.18, "Au 5d": 0.24}}, "ground_state": {"method": "r²SCAN", "program": "our DFT code", "energy_above_hull_meV_per_atom": 20, "magnetic_order": "none"}, "notes_on_the_results": {"notes": ["Within 1.5 eV of the Fermi level the density of states, per eV and atom and averaged over about 0.1 eV, is highest (2.53) at −1.05 eV. Within 1.5 eV of the Fermi level it is lowest (0.18) at +1.40 eV.", "The remaining notes are on the crystal's structure and ground state.", "Another structure of this formula, one from Alexandria in space group P4/mmm too but with its atoms arranged differently, lies 8 meV per atom below the crystal."]}, "run_times": {"this_property": ["Our DFT code, r²SCAN single point with density of states (4 atoms, 9×9×9 k-mesh, 17×17×17 k-mesh for the density of states): 13 s on 4 vCPUs (AMD EPYC)."]}}